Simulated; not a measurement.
{"formula": "Ni2NbBO6", "space_group": "Pnma", "property": "lattice thermal conductivity", "of": {"temperature_K": 600}, "method": {"name": "the phonons' Boltzmann equation with three-phonon, four-phonon and isotope scattering but none by spins, and wave-like tunnelling between branches, on forces from r²SCAN+U", "program": "The DFT code, phono3py 4.13 and FourPhonon 1.3, with our own scripts for the force constants", "known_error": "In our test of r²SCAN near 300 K on 44 crystals that are bonded in three dimensions, it lay typically 13% above single crystals' measured values and 50% above polycrystals', and one in ten was off by a factor of 2. None of those was a metal or a magnet, or held hydrogen."}, "notes": ["The conductivity is a mean over directions, for the perfect lattice as it is at 0 K, whether or not that survives to this temperature.", "The force constants were fitted to the forces in 36 randomly displaced supercells, with Born charges found by perturbation theory with PBEsol+U, on the crystal as relaxed in that, with a U of 6.2 eV on Ni.", "The forces are those of the antiferromagnetic state that was calculated, at 0 K. Heat that the spins carry is left out, and so is their scattering of phonons. That scattering would lower the lattice's part, above all where the spins are disordered. In our test at 300 K, MnF₂, MnO and MnTe, and NiO and Fe₂O₃ with a U, came out at 0.7 to 1.4 times their measured conductivities, but Cr₂O₃ at 3.4 times.", "The strongest bonds set the cubic forces' share, which says little of a loosely held atom.", "The carriers' medians are weighted by the heat that each mode carries, and that of the free path needn't be the product of the other two. These medians follow whichever modes still carry the heat, so more scattering can raise them.", "Branches are counted from the lowest at each wavevector.", "The phonons' mesh has 105 wavevectors, and a listed mode's share of the heat is that of all its equivalent wavevectors together. The modes nearest Γ also stand for the longer waves that the mesh misses, so their shares, and those of the lowest frequencies, depend on the mesh.", "Tunnelling between branches is in the conductivity, and is left out of the shares of the heat and of the medians.", "An element's sites are numbered in the order in which the structure lists them.", "The heat capacity and the diffusivity too are the vibrations' alone.", "Wavevectors q are in the reciprocal axes of the conventional cell.", "The remaining notes are on the crystal's structure and ground state.", "In our tests on oxides of divalent Mn or Ni, the gap in r²SCAN with a U was mostly too narrow, by up to 1.8 eV.", "r²SCAN+U can choose the wrong magnetic order, or give one to a crystal that really has none."], "structure": {"cell": {"a": 10.091, "b": 8.633, "c": 4.496}, "sites": [["Ni", "8d", 0.1354, 0.0701, 0.0207], ["Nb", "4c", 0.4195, 0.25, 0.0251], ["B", "4c", 0.2261, 0.25, 0.5909], ["O", "4c", 0.0844, 0.25, 0.7168], ["O", "4c", 0.2271, 0.25, 0.2721], ["O", "8d", 0.0393, 0.5836, 0.7587], ["O", "8d", 0.2081, 0.6158, 0.2404]], "relaxed_in": "r²SCAN+U (U = 2.4 eV on Ni)", "starting_structure": "a measured one from the Crystallography Open Database"}, "values": {"conductivity_W_per_m_K": 4.7, "conductivity_by_axis_W_per_m_K": {"a": 4.6, "b": 4.4, "c": 5.0}, "isotopically_pure_conductivity_W_per_m_K": 4.7, "conductivity_in_100_nm_grains_W_per_m_K": 3.5, "conductivity_by_axis_within_one_100_nm_grain_W_per_m_K": {"a": 3.5, "b": 3.3, "c": 3.8}, "frequency_below_which_heat_is_carried_in_100_nm_grains_cm-1": {"50%": 85, "90%": 211}, "percent_of_heat_by_the_lowest_three_branches_in_100_nm_grains": 59, "lattice_thermal_diffusivity_mm2_per_s": 1.2, "isochoric_heat_capacity_MJ_per_m3_K": 3.76, "heat_carriers": {"median_free_path_nm": 31, "median_speed_km_per_s": 3.7, "median_lifetime_ps": 6.4, "percent_of_heat_capacity_that_carries_half_the_heat": 0.43}, "frequency_below_which_heat_is_carried_cm-1": {"50%": 80, "90%": 167}, "percent_of_heat_by_frequency_cm-1": {"0 to 50": 13, "50 to 100": 62, "100 to 150": 12, "150 to 200": 5, "200 to 250": 2, "250 to 300": 1, "over 300": 4}, "percent_of_heat_by_branch": {"1": 28, "2": 22, "3": 16, "4": 9, "5": 8, "6": 1, "7 to 120": 17}, "modes_that_carry_the_most_heat": [{"branch": 3, "at": "q = (0, 0, 1/7)", "equivalent_wavevectors": 2, "frequency_cm-1": 82, "speed_km_per_s": 7.3, "lifetime_ps": 11, "percent_of_heat": 6.1}, {"branch": 4, "at": "q = (1/3, 0, 0)", "equivalent_wavevectors": 2, "frequency_cm-1": 84, "speed_km_per_s": 7.1, "lifetime_ps": 9.3, "percent_of_heat": 5.3}, {"branch": 3, "at": "q = (0, 1/5, 0)", "equivalent_wavevectors": 2, "frequency_cm-1": 55, "speed_km_per_s": 7.0, "lifetime_ps": 14, "percent_of_heat": 4.6}, {"branch": 1, "at": "q = (0, 1/5, 1/7)", "equivalent_wavevectors": 4, "frequency_cm-1": 52, "speed_km_per_s": 3.8, "lifetime_ps": 19, "percent_of_heat": 4.4}, {"branch": 1, "at": "q = (1/3, 1/5, 1/7)", "equivalent_wavevectors": 8, "frequency_cm-1": 66, "speed_km_per_s": 3.5, "lifetime_ps": 12, "percent_of_heat": 4.3}, {"branch": 2, "at": "q = (1/3, 0, 1/7)", "equivalent_wavevectors": 4, "frequency_cm-1": 61, "speed_km_per_s": 3.7, "lifetime_ps": 17, "percent_of_heat": 4.1}, {"branch": 5, "at": "q = (1/3, 1/5, 0)", "equivalent_wavevectors": 4, "frequency_cm-1": 98, "speed_km_per_s": 6.5, "lifetime_ps": 4.9, "percent_of_heat": 3.6}, {"branch": 1, "at": "q = (0, 1/5, 0)", "equivalent_wavevectors": 2, "frequency_cm-1": 29, "speed_km_per_s": 3.7, "lifetime_ps": 37, "percent_of_heat": 3.4}], "heat_capacity_weighted_anharmonic_linewidth_percent_of_frequency": 3.3, "cubic_forces_at_classical_thermal_displacements_percent_of_harmonic": 19, "four_phonon_percent_of_heat_carrying_phonons_scattering": 7, "tunnelling_percent_of_conductivity": 15}, "ground_state": {"method": "r²SCAN+U", "program": "dft", "energy_above_hull_meV_per_atom": 0, "magnetic_order": "antiferromagnetic"}, "notes_on_the_results": {"notes": ["The conductivity would be 6% higher without four-phonon scattering, and unchanged in the relaxation-time approximation.", "Our own correction for the longest sound waves, which phono3py's mesh samples poorly, gives 19% of the conductivity.", "The grains' walls are taken to scatter every phonon. The conductivity in grains includes 0.68 W/(m K) of tunnelling, which was calculated again with the walls' scattering added to the modes' widths. The values by axis within one grain include tunnelling.", "Tunnelling isn't calculated again for the mean values without four-phonon scattering and with one isotope of each element, but is held at 0.68 W/(m K).", "By the fitted force constants, the lowest optical mode at Γ is 106 cm⁻¹, moving the atoms mostly along b, with 46% of its kinetic energy on Ni, 29% on O (14% on O4) and 20% on Nb; and the lowest mode of the waves that double the cell, at q = (1/2, 0, 0), is 60 cm⁻¹, moving the atoms mostly along b, with 38% of its kinetic energy on Ni, 30% on Nb and 28% on O. A mode can be low because its atoms are heavy, so these shares needn't show which atom is held most loosely.", "A separate calculation of its harmonic spectrum, by frozen waves, found no imaginary mode at its own wavevectors."]}, "run_times": {"this_property": ["Drawing of randomly displaced supercells: 3 s on 4 vCPUs (Intel Xeon).", "r²SCAN+U single point, 40 runs (spin-polarised): from 19 s (200 atoms, 1 k-point) to 98 s (200 atoms, 4 k-points) on 16 vCPUs (AMD EPYC), summing to 36 min.", "PBEsol+U single point, 2 runs (40 atoms, spin-polarised): 18 s (45 k-points) and 33 s (108 k-points) on 16 vCPUs (AMD EPYC).", "PBEsol+U relaxation (40 atoms, 45 k-points, spin-polarised, 6 steps): 30 s on 16 vCPUs (AMD EPYC).", "PBEsol+U single point with band energies, 3 runs (40 atoms, 108 k-points, spin-polarised): from 40 s (bands at 20 k-points) to 54 s (bands at 70 k-points) on 16 vCPUs (AMD EPYC), summing to 2.3 min.", "PBEsol+U DFPT permittivity and Born charges with their ground state (40 atoms, 45 k-points, further k-points of its own for the field's response, spin-polarised): 2.3 min on 16 vCPUs (AMD EPYC).", "phono3py and FourPhonon, phonon Boltzmann transport with three-phonon scattering and randomly sampled four-phonon processes, after a fit of force constants to given forces (40 atoms, 105 three-phonon q-points): 9.1 min on 16 vCPUs (AMD EPYC).", "Together these used 14 vCPU-hours."]}}